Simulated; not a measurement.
{"reaction": "[Hg(NH₃)(H₂O)₅]²⁺ + NH₃ ⇌ [Hg(NH₃)₂(H₂O)₂]²⁺ + 3 H₂O", "what": "Binding of NH₃, to give Hg(II) with 2 × ammonia, at a net charge of +2", "ligand": {"name": "ammonia", "as_a_neutral_molecule": "NH₃", "SMILES_without_its_movable_protons,_and_with_its_donors_numbered": "[NH3:1]"}, "about": "An equilibrium in water at 25 °C and infinite dilution, of the sort that decides what wet etches, cleans and polishes dissolve and keep in solution. A complex here has one central atom, and is given in its lowest form found, with whatever number of bound waters that has. Ions and ligands are crossed to fill series, so many of these species would really precipitate, polymerise or react further, or form too slowly to be seen, and none of that is considered.", "series": ["Binding of NH₃, to give M(II) with 2 × ammonia, at a net charge of +2", "Binding of L, with a charge of 0, to give Hg(II) with 2 × L, at a net charge of +2", "Binding of NH₃, to give Hg(II) with n × ammonia, at a net charge of +2"], "method": {"solvent": "There are two models of the water, both inside a continuum. The fuller one gives each solute 12 explicit outer waters, beyond any that are bound to its centre. The other has no outer waters. The continuum has no hydrogen bonds, and hydrates small or highly charged ions too weakly, so without outer waters a reaction that neutralises charge is often too favourable by many powers of ten.", "structures": "The learned potential OrbMol-v2, with a cheap continuum and corrections from DFT, searched the number of bound waters, the donors, the protons' places, the shape and the conformation. The lowest forms were then relaxed in B3LYP-D4 by PySCF, in C-PCM water with SMD's radii, with def2-SVP on H to F, def2-TZVP on heavier atoms (less the main groups' f functions), and diffuse functions on N, chalcogens and halogens. They were ranked by their free energy in ωB97M-V, the main method, less 8 kJ/mol for each bound water, which is our estimate of its gain from outer waters. The lowest was given outer waters, as were any close second and any likely form with one or two more bound waters, which may last only among outer ones. The lowest of those was then taken, by that method and the potential's vibrations, or by DFT's own where those were in doubt. It's used in every method. The model with no outer waters uses the form from which that cluster was begun, which needn't be its own lowest. Except under its clusters, a species is described below as it is with no outer waters.", "outer_waters": "The learned potential searched about 250 arrangements of the outer waters on that form, and B3LYP-D4 relaxed the whole of the likeliest cluster in which the solute keeps its protons and ligands. Its vibrations are from one-sided differences of DFT's forces, less the potential's estimate of their anharmonic error. A solute X has the chemical potential of X(H₂O)₁₂, less that of (H₂O)₁₂ at a twelfth of the liquid's concentration. One minimum so stands for the liquid's many arrangements. Bound waters may come off as it relaxes, which leaves more than 12 outer ones, and those further ones are subtracted at water's own chemical potential. The solute's conformation isn't searched again among the waters, so it may keep an inner hydrogen bond that they would really open. A free ligand, or an ion with only water's ligands, usually has the mean of two or three independent searches. Any CCSD(T) value with outer waters is ωB97M-V's, plus what CCSD(T) changes in the reaction without them, in which each proton is for this counted as H₃O⁺ less H₂O. There is none if a species has another form among the waters.", "free_energies": "All methods share the terms for nuclear motion: a rigid rotor with B3LYP-D4's unscaled harmonic vibrations, from differences of its forces, with Grimme's free-rotor entropy for modes under about 100 cm⁻¹. Small imaginary wavenumbers, which waters' nearly free turns often give, count as real. The terms include the spin's multiplicity and the symmetry number, which for a complex and its clusters is that of its donors on the nearest ideal polyhedron, halved if it's chiral and its ligand isn't. A linear complex has the whole molecule's, if that is larger. Other forms, conformers and orbital degeneracy aren't counted. Solutes are at 1 mol/L, and water is the pure liquid.", "energies": "Final energies are single points by PySCF, in the def2-TZVPD basis with density fitting, in SMD's continuum of water at 25 °C, with SMD18's radii for Br and I and at least 2 Å for each metal. Elements past Kr have def2's scalar-relativistic core potentials, and there is no other relativity, no spin–orbit coupling and no counterpoise correction. The second continuum is C-PCM, with 1.2 times the van der Waals radii (1.32 Å for H, and at least 2.4 Å for metals) and no surface tensions. The values in a vacuum are on the same structures. There most ions with two or more negative charges don't bind their last electrons, which only the basis holds in. CCSD(T) is a composite estimate of its basis limit in a vacuum, with ωB97M-V's solvation energy added: Hartree–Fock in quadruple zeta, MP2's correlation extrapolated from triple and quadruple zeta (both by PySCF), and Psi4's DLPNO-CCSD(T) less its local MP2 in triple zeta, with its normal cut-offs, but for a tight one on pairs and looser ones on triples. The bases are jun-cc-pV(n+d)Z for H, B to F and Al to Cl, cc-pwCVnZ for the d block, and aug-cc-pwCVnZ less its highest diffuse shell for the heavier p block, with core potentials from Cu on. The d block's outer cores and the heavier p block's d shells are correlated, and other cores are frozen. On 14 small reactions of ours, the local approximation was 0.014 eV (0.6% of their mean size) from canonical CCSD(T) on average, and at most 0.04 eV (3%), and bound every complex a little too weakly.", "water": "With outer waters, a water molecule's chemical potential is the step from (H₂O)₁₂ to (H₂O)₁₃, by the means of about 16 searches of each. Without them, it's that of one molecule in the continuum, at 55.34 mol/L.", "properties": "Charges, spins and Wiberg's bond orders are of ωB97M-V's orbitals in SMD, in intrinsic atomic orbitals that are built on the free atoms' Hartree–Fock orbitals. The frontier levels are that calculation's too, where the lowest empty one is often a diffuse state, and the dipole is about the centre of mass.", "tests": "Of 464 species that were searched again with twice the starts, 13 came out over 14 kJ/mol lower with outer waters, which is 2.5 powers of ten in a constant, and 13 as much higher. The largest fall was 25 kJ/mol. Of 925 searches of outer waters on ions that had several, 1 ended over 25 kJ/mol above their middle one, or the lower of two. Such a stray is left out, but wouldn't be noticed in a complex with a ligand, which nearly always has only one. In 189 reactions with no outer waters, ωB97M-V/def2-QZVPPD was 2.9 kJ/mol from the main method on average (4.2% of their free energies' mean size). In 189 reactions with no outer waters, ωB97M-V by Psi4 was 0.9 kJ/mol from the main method on average (1.3% of their free energies' mean size).", "runs": "The runs below include those on rival forms, whose warnings needn't apply to the forms that are used."}, "results": [{"model": "with 12 outer waters", "equation": "[Hg(NH₃)(H₂O)₅]²⁺ + NH₃ ⇌ [Hg(NH₃)₂(H₂O)₂]²⁺ + 3 H₂O", "known_error": "Against 553 binding constants that were measured, or follow from measured constants, ωB97M-V's values with 12 outer waters were 2.5 powers of ten off on average (50% of their mean size), with a mean error of +1.8. The other methods' average misses were: PBE0-D3(BJ) 3.3, r²SCAN-D4 2.9, CCSD(T) 2.5 (on 131). Between like-charged cases that differ only in the ion or the ligand, the 2741 changes were off by 67% of their measured mean size, and 92% of the 1754 of a power of ten or more had the right sign. Within one oxidation state, the 2708 changes were off by 67% of their measured mean size, and 92% of the 1736 of a power of ten or more had the right sign. The check of ωB97M-V, whose marks were 2 powers of ten, 50% and 85%, was missed. For the 270 with a ligand that we class, like this one, as binding by one donor, the mean error was +0.3, with a standard deviation of 1.9. For the 78 with this case's charges, the mean error was +2.4, with a standard deviation of 1.8. For the 16 with this ion, the mean error was +0.4, with a standard deviation of 3.3. For the 23 with this ligand, the mean error was +1.3, with a standard deviation of 1.1.", "scatter": "Independent searches of one solute's outer waters scatter by about 6 kJ/mol, which here is a standard deviation of about 1.5 in the value.", "log₁₀ K of binding": {"ωB97M-V": 8.6, "PBE0-D3(BJ)": 9.1, "r²SCAN-D4": 7.7}, "agreement": "The 3 methods agree in sign, and span 1.4, or 16% of ωB97M-V's value. They share the structures and the model of the water, whose errors aren't in that spread."}, {"model": "with no outer waters", "equation": "[Hg(NH₃)(H₂O)₅]²⁺ + NH₃ ⇌ [Hg(NH₃)₂(H₂O)₃]²⁺ + 2 H₂O", "known_error": "Against 553 binding constants that were measured, or follow from measured constants, ωB97M-V's values with no outer waters were 9.3 powers of ten off on average (185% of their mean size), with a mean error of +9.3. The other methods' average misses were: PBE0-D3(BJ) 10.0, r²SCAN-D4 10.1, LC-ωPBE-D3(BJ) 10.4, CCSD(T) 9.1 (on 188). Between like-charged cases that differ only in the ion or the ligand, the 2741 changes were off by 121% of their measured mean size, and 93% of the 1754 of a power of ten or more had the right sign. Within one oxidation state, the 2708 changes were off by 120% of their measured mean size, and 93% of the 1736 of a power of ten or more had the right sign. The check of ωB97M-V, whose marks were 2 powers of ten, 50% and 85%, was missed. For the 270 with a ligand that we class, like this one, as binding by one donor, the mean error was +6.9, with a standard deviation of 5.1. For the 78 with this case's charges, the mean error was +4.3, with a standard deviation of 3.5. For the 16 with this ion, the mean error was +5.6, with a standard deviation of 5.1. For the 23 with this ligand, the mean error was +3.0, with a standard deviation of 1.5.", "log₁₀ K of binding": {"ωB97M-V": 12.1, "PBE0-D3(BJ)": 14.4, "r²SCAN-D4": 12.6, "LC-ωPBE-D3(BJ)": 14.6, "CCSD(T)": 14.6}, "agreement": "The 5 methods agree in sign, and span 2.5, or 21% of ωB97M-V's value. They share the structures and the model of the water, whose errors aren't in that spread.", "in_another_continuum": {"ωB97M-V in C-PCM": 11.0}}], "free_energy's_parts_kJ_per_mol": {"ωB97M-V energy in a vacuum": -10.0, "ωB97M-V SMD solvation": -45.8, "B3LYP-D4 nuclear motion, with spin and symmetry": -13.1, "total with no outer waters": -68.9, "ωB97M-V change to the model with outer waters": 19.6, "total with 12 outer waters": -49.3}, "species": [{"species": "[Hg(NH₃)(H₂O)₅]²⁺", "spin": "singlet", "coordination_number": 6, "shape": "distorted octahedral", "opposite_each_other": ["H₂O and H₂O", "H₂O and H₂O", "H₂O and NH₃"], "bonds_to_the_centre": [{"donor": "NH₃", "B3LYP-D4_lengths_Å": [2.18], "ωB97M-V_bond_orders": [0.36]}, {"donor": "H₂O", "B3LYP-D4_lengths_Å": [2.286, 2.549, 2.558, 2.569, 2.575], "ωB97M-V_bond_orders": [0.17, 0.07, 0.07, 0.06, 0.06]}], "ωB97M-V_charges_e": {"Hg": 1.47, "NH₃": 0.24, "H₂O, on average": 0.06}, "most_positive_proton": {"on": "O", "ωB97M-V_charge_e": 0.44, "B3LYP-D4_bond_length_Å": 0.973}, "ωB97M-V_levels_eV": {"highest filled": -10.87, "lowest empty": -0.11}, "ωB97M-V_dipole_D": 7.63, "ωB97M-V_SMD_solvation_energy_kJ_per_mol": -886.3, "CCSD_T1_diagnostic": 0.0118, "B3LYP-D4_zero_point_energy_kJ_per_mol": 409.2, "symmetry_number": 4, "searched": {"relaxations by the learned potential": 264, "constitutions ranked by DFT": 11, "forms that DFT began to relax": 7}, "other_forms": [{"form": "[Hg(NH₃)(H₂O)₄]²⁺", "spin": "singlet", "shape": "trigonal bipyramidal", "donors": {"NH₃": 1, "H₂O": 4}, "free_energy_above_it_with_no_outer_waters_kJ_per_mol": {"ωB97M-V": 0.6, "PBE0-D3(BJ)": -0.1, "r²SCAN-D4": 4.1, "LC-ωPBE-D3(BJ)": -3.0}}, {"form": "[Hg(NH₃)(H₂O)₃]²⁺", "spin": "singlet", "shape": "seesaw", "donors": {"NH₃": 1, "H₂O": 3}, "free_energy_above_it_with_no_outer_waters_kJ_per_mol": {"ωB97M-V": -4.3, "PBE0-D3(BJ)": -7.6, "r²SCAN-D4": 1.3, "LC-ωPBE-D3(BJ)": -12.2}}, {"form": "[Hg(NH₃)(H₂O)]²⁺", "spin": "singlet", "shape": "linear", "donors": {"NH₃": 1, "H₂O": 1}, "free_energy_above_it_with_no_outer_waters_kJ_per_mol": {"ωB97M-V": 13.2, "PBE0-D3(BJ)": 4.0, "r²SCAN-D4": 21.7, "LC-ωPBE-D3(BJ)": -2.4}}], "forms_compared_with_outer_waters": {"about": "Each is from its own search, and as DFT left it. Their free energies are by ωB97M-V and the learned potential's vibrations, and are unsure by about 10 kJ/mol. ", "forms": [{"form": "[Hg(NH₃)(H₂O)₅]²⁺", "spin": "singlet", "shape": "octahedral", "donors": {"NH₃": 1, "H₂O": 5}, "free_energy_kJ_per_mol": 0}, {"form": "[Hg(NH₃)(H₂O)₃]²⁺", "spin": "singlet", "shape": "seesaw", "donors": {"NH₃": 1, "H₂O": 3}, "free_energy_kJ_per_mol": 8}]}, "its_clusters_with_outer_waters": [{"hydrogen_bonds_given_to_the_outer_waters": 12, "hydrogen_bonds_taken_from_them": 4, "ωB97M-V_charge_on_them_e": 0.5, "B3LYP-D4_bonds_to_the_centre_Å": {"NH₃": [2.123], "H₂O": [2.139, 2.7, 2.737, 2.738, 2.789]}, "ωB97M-V_chemical_potential_less_that_with_no_outer_waters_kJ_per_mol": -11.4}]}, {"species": "NH₃", "spin": "singlet", "most_positive_proton": {"on": "N", "ωB97M-V_charge_e": 0.304, "B3LYP-D4_bond_length_Å": 1.023}, "ωB97M-V_most_negative_donor's_charge_e": -0.91, "ωB97M-V_levels_eV": {"highest filled": -10.225, "lowest empty": 1.528}, "ωB97M-V_dipole_D": 2.06, "ωB97M-V_SMD_solvation_energy_kJ_per_mol": -13.8, "CCSD_T1_diagnostic": 0.0081, "B3LYP-D4_zero_point_energy_kJ_per_mol": 88.7, "symmetry_number": 3, "searched": {"relaxations by the learned potential": 88, "constitutions ranked by DFT": 1, "forms that DFT began to relax": 1}, "its_clusters_with_outer_waters": [{"hydrogen_bonds_given_to_the_outer_waters": 0, "hydrogen_bonds_taken_from_them": 1, "ωB97M-V_charge_on_them_e": -0.11, "ωB97M-V_chemical_potential_less_that_with_no_outer_waters_kJ_per_mol": 13.4}, {"hydrogen_bonds_given_to_the_outer_waters": 0, "hydrogen_bonds_taken_from_them": 1, "ωB97M-V_charge_on_them_e": -0.12, "ωB97M-V_chemical_potential_less_that_with_no_outer_waters_kJ_per_mol": 7.4}, {"hydrogen_bonds_given_to_the_outer_waters": 1, "hydrogen_bonds_taken_from_them": 1, "ωB97M-V_charge_on_them_e": -0.1, "ωB97M-V_chemical_potential_less_that_with_no_outer_waters_kJ_per_mol": 12.0}]}, {"species": "[Hg(NH₃)₂(H₂O)₃]²⁺", "spin": "singlet", "coordination_number": 5, "shape": "trigonal bipyramidal", "opposite_each_other": ["NH₃ and NH₃"], "bonds_to_the_centre": [{"donor": "NH₃", "B3LYP-D4_lengths_Å": [2.117, 2.118], "ωB97M-V_bond_orders": [0.39, 0.39]}, {"donor": "H₂O", "B3LYP-D4_lengths_Å": [2.684, 2.702, 2.72], "ωB97M-V_bond_orders": [0.03, 0.03, 0.03]}], "ωB97M-V_charges_e": {"Hg": 1.39, "NH₃, on average": 0.27, "H₂O, on average": 0.02}, "most_positive_proton": {"on": "O", "ωB97M-V_charge_e": 0.422, "B3LYP-D4_bond_length_Å": 0.971}, "ωB97M-V_levels_eV": {"highest filled": -10.977, "lowest empty": 0.199}, "ωB97M-V_dipole_D": 6.18, "ωB97M-V_SMD_solvation_energy_kJ_per_mol": -884.4, "CCSD_T1_diagnostic": 0.0116, "B3LYP-D4_zero_point_energy_kJ_per_mol": 383.8, "symmetry_number": 6, "searched": {"relaxations by the learned potential": 352, "constitutions ranked by DFT": 14, "forms that DFT began to relax": 11}, "other_forms": [{"form": "[Hg(NH₃)₂(H₂O)₂]²⁺", "spin": "singlet", "shape": "seesaw", "donors": {"NH₃": 2, "H₂O": 2}, "free_energy_above_it_with_no_outer_waters_kJ_per_mol": {"ωB97M-V": -7.3, "PBE0-D3(BJ)": -7.8, "r²SCAN-D4": -5.0, "LC-ωPBE-D3(BJ)": -9.8}}, {"form": "[Hg(NH₃)₂(H₂O)]²⁺", "spin": "singlet", "shape": "T-shaped", "donors": {"NH₃": 2, "H₂O": 1}, "free_energy_above_it_with_no_outer_waters_kJ_per_mol": {"ωB97M-V": -7.0, "PBE0-D3(BJ)": -9.5, "r²SCAN-D4": -2.9, "LC-ωPBE-D3(BJ)": -12.2}}, {"form": "[Hg(NH₃)₂]²⁺", "spin": "singlet", "shape": "linear", "donors": {"NH₃": 2}, "free_energy_above_it_with_no_outer_waters_kJ_per_mol": {"ωB97M-V": -3.8, "PBE0-D3(BJ)": -7.6, "r²SCAN-D4": 2.7, "LC-ωPBE-D3(BJ)": -11.3}}], "B3LYP-D4_harmonic_wavenumbers_cm⁻¹": "22i 9 20 27 35 44 59 61 101 106 111 128 138 149 157 273 278 286 304 319 322 427 491 714 723 741 752 1255 1258 1563 1566 1568 1571 1571 1573 1573 3439 3441 3548 3549 3550 3553 3760 3761 3762 3838 3840 3840", "B3LYP-D4_atoms_Å": "Hg 0.000 0.000 0.000; N -1.237 1.677 -0.382; H -1.773 1.933 0.453; H -0.677 2.489 -0.660; H -1.902 1.477 -1.136; N 1.209 -1.700 0.360; H 1.906 -1.505 1.086; H 0.640 -2.495 0.672; H 1.707 -1.980 -0.491; O 1.277 1.335 1.946; O -2.205 -1.456 0.647; O 1.207 0.300 -2.399; H 0.623 1.841 2.454; H 1.830 2.014 1.527; H -2.702 -0.961 1.317; H -2.792 -1.468 -0.126; H 0.545 0.570 -3.055; H 1.803 1.063 -2.331", "its_clusters_with_outer_waters": [{"its_form_in_this_cluster": {"form": "[Hg(NH₃)₂(H₂O)₂]²⁺", "spin": "singlet", "shape": "seesaw", "donors": {"NH₃": 2, "H₂O": 2}}, "hydrogen_bonds_given_to_the_outer_waters": 8, "hydrogen_bonds_taken_from_them": 1, "ωB97M-V_charge_on_them_e": 0.37, "B3LYP-D4_bonds_to_the_centre_Å": {"NH₃": [2.105, 2.107], "H₂O": [2.699, 2.78]}, "ωB97M-V_chemical_potential_less_that_with_no_outer_waters_kJ_per_mol": 1.1}], "the_first_cluster's_B3LYP-D4_atoms_Å": "Hg 0.000 0.000 0.000; N -1.235 1.672 -0.330; H -1.636 2.030 0.557; H -0.686 2.422 -0.781; H -2.009 1.422 -0.951; N 1.076 -1.790 0.276; H 1.723 -1.656 1.073; H 0.456 -2.594 0.478; H 1.631 -2.014 -0.553; O 1.764 1.417 1.472; O -2.411 -1.419 -1.299; O 1.768 0.909 -1.944; H 1.313 2.238 1.786; H 2.499 1.674 0.877; H -2.519 -1.633 -0.340; H -3.013 -0.677 -1.456; H 1.396 1.815 -1.964; H 2.582 1.000 -1.402; O -0.829 -0.407 2.676; H -0.257 -0.949 3.263; H -1.496 0.030 3.249; O 3.947 1.352 -0.247; H 4.457 0.614 0.160; H 4.605 1.999 -0.543; O -0.631 -4.083 1.009; H -0.737 -4.882 0.471; H -0.252 -4.380 1.876; O 0.336 3.581 2.309; H 0.544 3.877 3.208; H -0.612 3.303 2.341; O 5.175 -0.800 1.025; H 6.016 -0.623 1.476; H 5.352 -1.568 0.457; O -2.511 -2.117 1.369; H -1.978 -2.940 1.270; H -1.890 -1.496 1.828; O -3.037 0.745 3.885; H -3.175 0.897 4.832; H -3.678 0.035 3.617; O 0.956 -2.021 4.085; H 1.112 -1.818 5.019; H 1.743 -1.671 3.596; O -4.569 -1.332 3.009; H -5.330 -1.089 2.461; H -3.916 -1.734 2.385; O -2.276 2.728 2.172; H -2.615 2.056 2.812; H -2.962 3.410 2.114; O 0.384 -4.623 3.465; H 1.204 -5.139 3.473; H 0.650 -3.709 3.737; O 2.797 -0.880 2.502; H 3.684 -0.929 2.085; H 2.440 0.006 2.257; O 0.605 3.483 -1.715; H 0.347 4.003 -2.493; H 1.124 4.093 -1.167"}], "run_times": ["a search by a learned potential (OrbMol-v2, with a cheap continuum), with single points and forces by B3LYP-D4 in C-PCM water in PySCF, 4 runs (17 to 21 atoms): 147 to 243 s each on 8 vCPUs (AMD EPYC, Intel Xeon).", "relaxation of the likeliest forms by B3LYP-D4 in C-PCM water, in PySCF, 4 runs (17 to 21 atoms): 173 to 569 s each on 8 vCPUs (AMD EPYC, Intel Xeon).", "a search by a learned potential (OrbMol-v2, with a cheap continuum), with single points by B3LYP-D4 in C-PCM water in PySCF, 2 runs (3 to 4 atoms): 18 to 19 s each on 8 vCPUs (AMD EPYC, Intel Xeon).", "relaxation of the likeliest forms by B3LYP-D4 in C-PCM water, in PySCF, 2 runs (3 to 4 atoms): 17 to 23 s each on 4 vCPUs (AMD EPYC).", "vibrations by B3LYP-D4 in C-PCM water, in PySCF, 7 runs (3 to 15 atoms): 5 to 407 s each on 4 vCPUs (AMD EPYC, Intel Xeon).", "def2-TZVPD single points in PySCF, in four functionals in SMD water, and in ωB97M-V also in C-PCM and a vacuum, 12 runs (3 to 21 atoms): 11 to 423 s each on 4 vCPUs (AMD EPYC, Intel Xeon).", "vibrations by B3LYP-D4 in C-PCM water, in PySCF, 3 runs (17 to 20 atoms): 200 to 298 s each on 16 vCPUs (AMD EPYC, Intel Xeon).", "a search of outer waters by a learned potential (OrbMol-v2, with a cheap continuum), 8 runs (40 to 57 atoms): 514 to 1,129 s each on 32 vCPUs (AMD EPYC, Intel Xeon).", "relaxation with outer waters by B3LYP-D4 in C-PCM water, in PySCF, 8 runs (40 to 57 atoms): 252 to 1,602 s each on 16 vCPUs (AMD EPYC, Intel Xeon).", "def2-TZVPD single points in PySCF, in three functionals in SMD water, 5 runs (50 to 57 atoms): 865 to 1,207 s each on 16 vCPUs (AMD EPYC, Intel Xeon).", "vibrations with outer waters by B3LYP-D4 in C-PCM water, in PySCF, 7 runs (40 to 57 atoms): 763 to 2,732 s each on 32 vCPUs (AMD EPYC).", "def2-TZVPD single points in PySCF, in three functionals in SMD water, 3 runs (40 atoms): 663 to 699 s each on 8 vCPUs (AMD EPYC).", "a search for forms with more bound waters by a learned potential (OrbMol-v2, with a cheap continuum), with single points by B3LYP-D4 in C-PCM water in PySCF (21 atoms): 44 s on 8 vCPUs (Intel Xeon)."]}